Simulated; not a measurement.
{"material": "amorphous B₀.₉Hf₀.₁O₁.₅₅ on Si", "family": "amorphous insulators on silicon, germanium and other cubic channels", "design": {"channel": "Si", "host": "B", "guest": "Hf", "share": 0.1, "nitrogen": 0}, "what": "one cell of amorphous B₀.₉Hf₀.₁O₁.₅₅", "formula": "Hf5B44O76", "method": "Quenched from the melt with the learned potential PET-MAD, which also gave the vibrations, and relaxed with its cell in r²SCAN (our DFT code). The gap with vibrations is from one snapshot, so its difference from the gap at rest is noisy. A gap is at Γ. It passes over one filled level for every 20 anions, and up to as many empty ones that are spread over fewer than ten atoms. The optical permittivity is from r²SCAN in VASP.", "check_against_measurements": {"summary": "This method failed its check, against internal photoemission from one group on 12 channels and photoemission from seven groups on silicon. Between channels, a change in the insulator's conduction edge over the channel's valence edge was 0.68 eV off (root mean square), where 0.5 was allowed and predicting no change gives 0.70. A change of insulator was 0.69 eV off for electrons, against 0.64, and 0.87 for holes, against 0.92. Without silica, both were about twice as far off as predicting no change. Against internal photoemission, the conduction edges of insulators other than silica lay 0.5 eV too low on silicon, on average, and 0.5 eV too high on germanium. Barriers for holes were 0.7 eV too high on average, and Al₂O₃'s and HfO₂'s on silicon 0.9 to 2.3 eV too high. Nine of the alloy channels weren't compared, SiGe among them. The channel's gap, which the barrier for electrons subtracts, is unchecked, as are the density, the permittivity and the bonds.", "properties": {}}, "caveats": ["By our own rule, a cell is partly crystallised if its cations' strongest Bragg peak is over half a perfect crystal's. Glassy ones have 0.15 to 0.4 of it, and some lie between.", "The hybrid's gaps of these glasses can miss those of real films by about 2 eV either way. Silica's is 9.9 eV against a measured 8.9 (Afanas'ev and Stesmans, 2000)."], "quench_ps": 13.8, "partly_crystallised": false, "density_g_cm3": 2.421, "optical_permittivity_zz": 2.206, "gap_ev": {"r2scan": 6.287, "hse06": 7.471, "dielectric_dependent_pbe0": 10.403, "dielectric_dependent_pbe0_with_vibrations": 9.73}, "cations": {"B": {"anions_around": 3.023, "median_bond_angstrom": 1.366}, "Hf": {"anions_around": 5.8, "median_bond_angstrom": 2.004}}, "largest_force_left_ev_angstrom": 0.092, "structure_from_learned_potential": {"lattice_angstrom": [[12.06, 0.0, 0.0], [0.0, 12.06, 0.0], [0.0, 0.0, 12.06]], "sites_fractional": [["O", 0.7418, 0.2495, 0.8211], ["O", 0.4533, 0.5742, 0.9648], ["O", 0.5258, 0.4326, 0.2033], ["O", 0.9534, 0.121, 0.5802], ["O", 0.275, 0.0547, 0.7001], ["O", 0.6693, 0.154, 0.0725], ["O", 0.3415, 0.8288, 0.7812], ["B", 0.8156, 0.7614, 0.7481], ["O", 0.3106, 0.6998, 0.9256], ["O", 0.5403, 0.1498, 0.6703], ["O", 0.1323, 0.5892, 0.4218], ["O", 0.6729, 0.0718, 0.5485], ["O", 0.0834, 0.1876, 0.9912], ["O", 0.0073, 0.9356, 0.5491], ["B", 0.8734, 0.4466, 0.1771], ["O", 0.4086, 0.1352, 0.4535], ["B", 0.3084, 0.94, 0.0256], ["B", 0.2978, 0.8046, 0.8849], ["Hf", 0.6466, 0.4884, 0.3025], ["B", 0.481, 0.8233, 0.5527], ["O", 0.7359, 0.5099, 0.7856], ["B", 0.1959, 0.5413, 0.3427], ["B", 0.6607, 0.4415, 0.7345], ["B", 0.5069, 0.9718, 0.0385], ["B", 0.5573, 0.3327, 0.165], ["Hf", 0.3741, 0.5806, 0.6169], ["B", 0.0074, 0.2977, 0.207], ["O", 0.958, 0.0374, 0.9739], ["O", 0.9521, 0.2505, 0.4321], ["B", 0.633, 0.2768, 0.8445], ["B", 0.0208, 0.6888, 0.9478], ["B", 0.8488, 0.0076, 0.9594], ["O", 0.6495, 0.4541, 0.6218], ["O", 0.093, 0.6432, 0.0202], ["B", 0.6356, 0.7642, 0.8323], ["Hf", 0.3473, 0.1667, 0.1256], ["B", 0.6506, 0.3718, 0.5431], ["O", 0.918, 0.2109, 0.8892], ["O", 0.9027, 0.3116, 0.61], ["O", 0.1971, 0.4281, 0.3325], ["B", 0.7533, 0.0313, 0.2704], ["O", 0.5256, 0.7898, 0.8276], ["B", 0.0583, 0.8386, 0.5738], ["O", 0.3962, 0.5953, 0.7795], ["Hf", 0.4087, 0.0805, 0.6041], ["O", 0.7541, 0.5814, 0.0466], ["B", 0.7112, 0.9408, 0.0875], ["O", 0.5951, 0.3714, 0.7933], ["O", 0.6446, 0.401, 0.4353], ["O", 0.1813, 0.1765, 0.8253], ["B", 0.5641, 0.1801, 0.0213], ["B", 0.1996, 0.3548, 0.2468], ["O", 0.7824, 0.0671, 0.8881], ["B", 0.83, 0.5489, 0.7341], ["B", 0.307, 0.5801, 0.1742], ["O", 0.2715, 0.0261, 0.0852], ["O", 0.0553, 0.7551, 0.8646], ["O", 0.0965, 0.429, 0.8931], ["O", 0.2431, 0.4017, 0.77], ["B", 0.5331, 0.6688, 0.4321], ["O", 0.584, 0.0899, 0.3699], ["O", 0.2719, 0.2397, 0.9918], ["B", 0.3031, 0.3537, 0.6854], ["B", 0.2502, 0.1555, 0.7399], ["O", 0.237, 0.6534, 0.573], ["O", 0.2592, 0.5035, 0.1054], ["O", 0.6787, 0.7088, 0.9209], ["O", 0.2691, 0.275, 0.2271], ["B", 0.4708, 0.1126, 0.3611], ["B", 0.9581, 0.3807, 0.6795], ["O", 0.5665, 0.2201, 0.9128], ["O", 0.4688, 0.5933, 0.4854], ["O", 0.4278, 0.1124, 0.2594], ["O", 0.4565, 0.93, 0.5688], ["O", 0.3583, 0.4169, 0.6133], ["B", 0.385, 0.621, 0.8873], ["O", 0.6609, 0.2975, 0.2048], ["O", 0.7063, 0.7934, 0.7497], ["B", 0.9958, 0.1707, 0.3634], ["O", 0.9158, 0.4805, 0.7099], ["B", 0.7033, 0.1955, 0.1706], ["O", 0.9046, 0.3376, 0.1863], ["O", 0.247, 0.8848, 0.9473], ["B", 0.6263, 0.1634, 0.5993], ["O", 0.0727, 0.8082, 0.6825], ["O", 0.3061, 0.2386, 0.6774], ["O", 0.7221, 0.9497, 0.2004], ["B", 0.1839, 0.2014, 0.9375], ["O", 0.5823, 0.6505, 0.0877], ["B", 0.9361, 0.2268, 0.5427], ["O", 0.8059, 0.9273, 0.0255], ["O", 0.9278, 0.5073, 0.0886], ["B", 0.1328, 0.395, 0.7914], ["O", 0.4016, 0.6353, 0.1504], ["O", 0.4184, 0.9029, 0.036], ["B", 0.8634, 0.5866, 0.0283], ["O", 0.4613, 0.7503, 0.6426], ["O", 0.5239, 0.7809, 0.4579], ["O", 0.028, 0.201, 0.2589], ["O", 0.6673, 0.264, 0.5708], ["O", 0.6069, 0.6356, 0.3539], ["O", 0.0645, 0.3559, 0.7096], ["O", 0.9096, 0.6583, 0.956], ["O", 0.0156, 0.0657, 0.4007], ["B", 0.9888, 0.1437, 0.9482], ["B", 0.9913, 0.0386, 0.5094], ["O", 0.0935, 0.7671, 0.4933], ["B", 0.475, 0.6203, 0.0666], ["B", 0.007, 0.8004, 0.7724], ["O", 0.2579, 0.6066, 0.2739], ["B", 0.6704, 0.0579, 0.4365], ["O", 0.7753, 0.139, 0.2368], ["O", 0.8973, 0.8351, 0.7726], ["O", 0.8008, 0.4941, 0.243], ["B", 0.1555, 0.6715, 0.4979], ["O", 0.4869, 0.0849, 0.0312], ["O", 0.4994, 0.2661, 0.0936], ["Hf", 0.1121, 0.4848, 0.0417], ["B", 0.4425, 0.7904, 0.7511], ["B", 0.6678, 0.649, 0.0141], ["O", 0.0971, 0.3655, 0.176], ["O", 0.7595, 0.0115, 0.3831], ["B", 0.8126, 0.174, 0.8646], ["O", 0.8487, 0.6582, 0.7139], ["O", 0.6102, 0.9272, 0.04]]}, "structure_after_r2scan": {"lattice_angstrom": [[12.016, 0.891, 0.397], [0.891, 12.312, 0.033], [0.397, 0.033, 12.057]], "sites_fractional": [["O", 0.7404, 0.3078, 0.8696], ["O", 0.4284, 0.5359, 0.9623], ["O", 0.4757, 0.4144, 0.2494], ["O", 0.9715, 0.1428, 0.604], ["O", 0.3516, 0.0775, 0.728], ["O", 0.6479, 0.169, 0.0511], ["O", 0.3522, 0.8351, 0.8019], ["B", 0.8243, 0.7512, 0.7995], ["O", 0.3208, 0.7063, 0.9422], ["O", 0.5837, 0.1452, 0.6252], ["O", 0.1086, 0.5939, 0.452], ["O", 0.7289, 0.0962, 0.4832], ["O", 0.1145, 0.1558, 0.9241], ["O", 0.0302, 0.9556, 0.5946], ["B", 0.858, 0.414, 0.1463], ["O", 0.3646, 0.1093, 0.4475], ["B", 0.3209, 0.9631, 0.0199], ["B", 0.3095, 0.8115, 0.9062], ["Hf", 0.62, 0.4723, 0.288], ["B", 0.4915, 0.822, 0.5494], ["O", 0.7202, 0.5326, 0.7685], ["B", 0.1681, 0.5316, 0.37], ["B", 0.6646, 0.4604, 0.716], ["B", 0.5103, 0.0129, 0.9857], ["B", 0.5187, 0.3313, 0.1831], ["Hf", 0.3812, 0.5894, 0.617], ["B", 0.9943, 0.2756, 0.2147], ["O", 0.9753, 0.0416, 0.9206], ["O", 0.9636, 0.254, 0.4425], ["B", 0.6264, 0.3237, 0.8536], ["B", 0.0253, 0.6552, 0.9615], ["B", 0.8624, 0.0353, 0.9188], ["O", 0.6721, 0.4615, 0.6026], ["O", 0.0898, 0.5983, 0.0349], ["B", 0.6214, 0.746, 0.863], ["Hf", 0.336, 0.1786, 0.1416], ["B", 0.6759, 0.3745, 0.5311], ["O", 0.9277, 0.2344, 0.895], ["O", 0.9219, 0.336, 0.6186], ["O", 0.1548, 0.4239, 0.3626], ["B", 0.7195, 0.0119, 0.2247], ["O", 0.5522, 0.7796, 0.7817], ["B", 0.0644, 0.8472, 0.6091], ["O", 0.3999, 0.6048, 0.7796], ["Hf", 0.4488, 0.0847, 0.5859], ["O", 0.7467, 0.5687, 0.0134], ["B", 0.7099, 0.9664, 0.0267], ["O", 0.5946, 0.3993, 0.7737], ["O", 0.6552, 0.3952, 0.4237], ["O", 0.2757, 0.2261, 0.8525], ["B", 0.5424, 0.2129, 0.0083], ["B", 0.1645, 0.3464, 0.2825], ["O", 0.794, 0.115, 0.8647], ["B", 0.827, 0.5558, 0.7463], ["B", 0.2857, 0.5419, 0.1955], ["O", 0.2809, 0.0469, 0.09], ["O", 0.0663, 0.7217, 0.8835], ["O", 0.1148, 0.4204, 0.8928], ["O", 0.2494, 0.4245, 0.7421], ["B", 0.5337, 0.6676, 0.4191], ["O", 0.554, 0.0938, 0.4128], ["O", 0.2094, 0.2677, 0.0363], ["B", 0.3308, 0.3694, 0.6696], ["B", 0.3199, 0.183, 0.7537], ["O", 0.2334, 0.6484, 0.5755], ["O", 0.2438, 0.4621, 0.1404], ["O", 0.5842, 0.6844, 0.95], ["O", 0.2432, 0.2607, 0.2653], ["B", 0.4472, 0.1031, 0.365], ["B", 0.9737, 0.3863, 0.696], ["O", 0.5474, 0.2744, 0.9103], ["O", 0.4756, 0.5991, 0.4805], ["O", 0.439, 0.1104, 0.2548], ["O", 0.4964, 0.927, 0.5741], ["O", 0.3935, 0.4269, 0.6032], ["B", 0.3816, 0.6147, 0.8906], ["O", 0.6333, 0.2949, 0.1973], ["O", 0.7253, 0.7759, 0.8597], ["B", 0.0009, 0.1621, 0.3786], ["O", 0.9189, 0.4777, 0.748], ["B", 0.6788, 0.1936, 0.1515], ["O", 0.9009, 0.3044, 0.1581], ["O", 0.2575, 0.8934, 0.9765], ["B", 0.6715, 0.1713, 0.561], ["O", 0.0868, 0.8106, 0.7143], ["O", 0.3474, 0.2546, 0.6673], ["O", 0.6947, 0.951, 0.1399], ["B", 0.1978, 0.2159, 0.9374], ["O", 0.5648, 0.5555, 0.0902], ["B", 0.9522, 0.2441, 0.5562], ["O", 0.8182, 0.9605, 0.9837], ["O", 0.9194, 0.4744, 0.0682], ["B", 0.1485, 0.3989, 0.7854], ["O", 0.3736, 0.5913, 0.1528], ["O", 0.4357, 0.9411, 0.9892], ["B", 0.8584, 0.5655, 0.0146], ["O", 0.4428, 0.7589, 0.6325], ["O", 0.5309, 0.776, 0.4503], ["O", 0.0161, 0.1779, 0.2667], ["O", 0.7072, 0.2708, 0.5704], ["O", 0.5962, 0.6276, 0.3269], ["O", 0.0835, 0.3515, 0.7148], ["O", 0.9116, 0.6419, 0.9621], ["O", 0.0239, 0.061, 0.4258], ["B", 0.0071, 0.1436, 0.9112], ["B", 0.0084, 0.0505, 0.5396], ["O", 0.0765, 0.7742, 0.5234], ["B", 0.4498, 0.5619, 0.0677], ["B", 0.0177, 0.7838, 0.7996], ["O", 0.239, 0.5789, 0.2976], ["B", 0.6679, 0.0538, 0.4081], ["O", 0.7424, 0.1195, 0.213], ["O", 0.9039, 0.8188, 0.8017], ["O", 0.7702, 0.462, 0.2067], ["B", 0.1406, 0.6726, 0.5175], ["O", 0.4713, 0.1236, 0.003], ["O", 0.467, 0.2832, 0.1015], ["Hf", 0.1168, 0.4382, 0.0536], ["B", 0.447, 0.7894, 0.7452], ["B", 0.6351, 0.605, 0.016], ["O", 0.0668, 0.3551, 0.2142], ["O", 0.7129, 0.976, 0.3315], ["B", 0.8194, 0.2188, 0.875], ["O", 0.8492, 0.6603, 0.7328], ["O", 0.6209, 0.9746, 0.9624]]}, "run_times": ["r²SCAN and HSE06 on the channel's crystal in our DFT code (8 atoms): 26 s on 16 vCPUs (Intel Xeon).", "melt, quench and vibrations of the glass with PET-MAD, 6 runs (125 atoms): 3,006 to 3,530 s each on 4 vCPUs (AMD EPYC, Intel Xeon).", "r²SCAN relaxation of the glass in our DFT code, 6 runs (125 atoms): 363 to 659 s each on 16 vCPUs (AMD EPYC).", "levels of the glass in our DFT code, once with HSE06 and twice with dielectric-dependent PBE0, 6 runs (125 atoms): 236 to 703 s each on 16 vCPUs (AMD EPYC, Intel Xeon).", "melt and quench of the insulator on the channel with PET-MAD, 10 runs (244 atoms): 592 to 1,449 s each on 16 vCPUs (AMD EPYC, Intel Xeon).", "r²SCAN relaxation of the stack in our DFT code, 10 runs (244 atoms): 160 to 281 s each on 16 vCPUs (AMD EPYC, Intel Xeon)."]}